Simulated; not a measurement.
{"formula": "YAgCuTe3", "space_group": "P2_1/m", "property": "relaxed structure and formation energy", "method": {"name": "r²SCAN+rVV10", "program": "dft"}, "notes": ["A learned potential took the relaxation's first steps, and DFT finished it. No distortion of lower symmetry was looked for, except any that an order of spins or orbitals brings, so the crystal may be unstable against one.", "The values with spin–orbit coupling rest on a further run, with no atom moved. All the others leave it out.", "The hull is built from a list of measured and predicted phases of these elements, in the same method. Most of those were relaxed by a learned potential and then loosely by DFT, which in a few left the potential's cell as it was.", "In our tests the cohesive energies of 22 transition metals missed by 0.4 eV per atom on average, and a compound carries its elements' errors in proportion.", "The states at the Fermi level are averaged over about 0.1 eV.", "A label such as Te1 counts that element's sites, in the structure's order.", "Our list of phases has no other structure of this formula, so none was compared."], "structure": {"cell": {"a": 8.565, "b": 4.166, "c": 8.891, "beta": 97.33}, "sites": [["Ag", "2e", 0.1459, 0.25, 0.1546], ["Y", "2e", 0.6576, 0.25, 0.2372], ["Cu", "2e", 0.5626, 0.25, 0.568], ["Te", "2e", 0.094, 0.25, 0.8339], ["Te", "2e", 0.2571, 0.25, 0.4863], ["Te", "2e", 0.6007, 0.25, 0.8643]], "relaxed_in": "r²SCAN+rVV10", "before_relaxation": {"source": "a calculated one from the Alexandria database", "space_group": "P2_1/m", "cell": {"a": 8.707, "b": 4.182, "c": 8.999, "beta": 95.9}, "sites": [["Ag", "2e", 0.1412, 0.25, 0.1565], ["Y", "2e", 0.653, 0.25, 0.2386], ["Cu", "2e", 0.5615, 0.25, 0.57], ["Te", "2e", 0.0995, 0.25, 0.837], ["Te", "2e", 0.26, 0.25, 0.4877], ["Te", "2e", 0.6008, 0.25, 0.8648]]}}, "values": {"formation_energy_eV_per_atom": -0.647, "energy_above_hull_meV_per_atom": 101, "cohesive_energy_eV_per_atom": 3.84, "band_gap_eV": 0.0, "states_at_fermi_level_per_eV_per_atom": 0.47, "unenhanced_sommerfeld_coefficient_mJ_per_K2_per_mol_of_atoms": 1.1, "density_g_per_cm3": 6.79, "volume_Å3_per_atom": 26.22, "magnetic_order": "none", "formation_energy_with_spin_orbit_eV_per_atom": -0.644, "band_gap_with_spin_orbit_eV": 0.0, "states_at_fermi_level_with_spin_orbit_per_eV_per_atom": 0.45, "dimensions_of_bonding": 3, "is_polar": false, "nearest_neighbours_Å": {"Cu–Cu": 2.57, "Cu–Te": 2.61, "Ag–Te": 2.83, "Y–Te": 3.09}, "neighbours": {"Ag": "6 Te at 2.83 to 3.03 Å [AgTe₆ octahedron, angles 85 to 96°]", "Y": "7 Te at 3.09 to 3.29 Å and 3 Cu (1 at 3.15 and 2 at 3.43 Å)", "Cu": "2 Cu at 2.57 Å, 4 Te (1 at 2.61, 1 at 2.63 and 2 at 2.67 Å) and 3 Y (1 at 3.15 and 2 at 3.43 Å)", "Te1": "3 Ag (1 at 2.83 and 2 at 2.94 Å) and 2 Y at 3.10 Å", "Te2": "3 Cu (1 at 2.63 and 2 at 2.67 Å), 1 Ag at 2.98 Å and 2 Y at 3.23 Å", "Te3": "1 Cu at 2.61 Å, 2 Ag at 3.03 Å and 3 Y (2 at 3.09 and 1 at 3.29 Å)"}, "shortest_distances_of_other_pairs_Å": {"Ag–Cu": 3.88}, "lowest_mixture_of_other_formulas": [{"formula": "Y2Te3", "space_group": "Fddd", "share_of_atoms": 0.361, "formation_energy_eV_per_atom": -1.685, "structure_is_from": "the Materials Project"}, {"formula": "Cu5Te4", "space_group": "Pmm2", "share_of_atoms": 0.3, "formation_energy_eV_per_atom": -0.076, "structure_is_from": "our own calculations"}, {"formula": "Ag2Te", "space_group": "P2_1/c", "share_of_atoms": 0.25, "formation_energy_eV_per_atom": -0.081, "structure_is_from": "the Materials Project"}, {"formula": "YTe3", "space_group": "Cmcm", "share_of_atoms": 0.089, "formation_energy_eV_per_atom": -1.081, "structure_is_from": "the Materials Project"}], "energy_above_that_mixture_meV_per_atom": 101}, "notes_on_the_results": {"notes": ["Through its 6 Te, Ag shares edges with 4 Ag, 4 Y and 2 Cu, and corners with 6 Y and 1 Cu. Through its 7 Te, Y shares faces with 2 Y, edges with 4 Ag, 2 Y and 3 Cu, and corners with 6 Ag and 3 Cu. Through its 4 Te, Cu shares edges with 2 Ag, 3 Y and 2 Cu, and corners with 1 Ag, 3 Y and 2 Cu (Cu–Te–Cu 102°).", "The formation energy is relative to fcc Ag, hcp Y (ferromagnetic in r²SCAN+rVV10, unlike the real metal; the moments lower that metal by about 40 meV per Y atom), fcc Cu and trigonal Te.", "No lower state came from starting with parallel spins."], "on_the_method": {"known_error": "On compounds with a large volume per atom in our tests, it missed measured formation enthalpies by 0.06 eV per atom and volumes by 1.7% on average. Its competing phases and elements may have used any of our builds. Put on one zero, their energies agreed within 0.13 meV per atom in nine of ten, but about one magnetic run in fifty ended in another state."}}, "run_times": {"relaxation_and_ground_state": ["The learned potential PET-MAD, first guess at the structure, which DFT may not use (12 atoms): 12 s on 4 vCPUs (AMD EPYC).", "r²SCAN+rVV10 single point (12 atoms, 36 k-points, spin-polarised): 31 s on 4 vCPUs (Intel Xeon).", "r²SCAN+rVV10 single point, 4 runs (12 atoms): from 7 s (108 k-points, light settings) to 30 s (108 k-points, spin-polarised, light settings) on 16 vCPUs (Intel Xeon), summing to 83 s.", "r²SCAN+rVV10 relaxation (12 atoms, 140 k-points, 7 steps): 45 s on 16 vCPUs (Intel Xeon).", "r²SCAN+rVV10 single point with band energies (12 atoms, 150 k-points, bands at 221 k-points): 18 s on 16 vCPUs (Intel Xeon).", "r²SCAN+rVV10 single point with density of states (12 atoms, 72 k-points, 576-point k-mesh for the density of states): 17 s on 16 vCPUs (Intel Xeon).", "r²SCAN+rVV10+SOC single point with density of states (12 atoms, 72 k-points, 576-point k-mesh for the density of states): 80 s on 16 vCPUs (Intel Xeon).", "Together these used 68 vCPU-minutes."]}}